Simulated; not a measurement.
{"formula": "ZrTaGa", "space_group": "Fmmm", "property": "Bader charges", "method": {"name": "r²SCAN, with Bader's analysis of the density", "program": "our DFT code", "known_error": "In our tests on over 100 crystals, our DFT code's and VASP's mean charges of an element differed by 0.01 e in the median, and by about 0.3 e at most, in perchlorates, where our DFT code's match a calculation with all the electrons."}, "notes": ["A Bader charge is not an oxidation state: in a salt it's usually smaller, and in an alloy it also counts how the atoms share the space.", "Our own script averages the atoms' charges, and gives any maximum of the density on a bond between two like atoms of a non-metal or metalloid to those atoms.", "Electrons between the atoms, as in an electride, count as an atom's unless the density has a maximum there.", "The values leave out spin–orbit coupling."], "structure": {"cell": {"a": 5.24, "b": 9.009, "c": 9.29}, "sites": [["Zr", "8h", 0, 0.1549, 0], ["Ta", "8i", 0, 0, 0.3475], ["Ga", "8f", 0.25, 0.25, 0.25]], "relaxed_in": "r²SCAN", "starting_structure": "a calculated one from the Open Quantum Materials Database"}, "values": {"mean_charges_e": {"Zr": 1.16, "Ta": 0.14, "Ga": -1.3}, "mean_basin_volumes_Å3": {"Zr": 15.7, "Ta": 20.6, "Ga": 18.6}}, "ground_state": {"method": "r²SCAN", "program": "our DFT code", "energy_above_hull_meV_per_atom": 51, "magnetic_order": "none"}, "run_times": {"this_property": ["Our DFT code, r²SCAN single point with Bader charges (6 atoms, 864 k-points): 47 s on 4 vCPUs (Intel Xeon)."]}}